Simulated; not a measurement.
{"formula": "MnAl2O4", "space_group": "Imma", "property": "lattice thermal conductivity", "of": {"temperature_K": 300}, "method": {"name": "the phonons' Boltzmann equation with three-phonon, four-phonon and isotope scattering but none by spins, and wave-like tunnelling between branches, on forces from r²SCAN+U", "program": "The DFT code, phono3py 4.13 and FourPhonon 1.3, with our own scripts for the force constants", "known_error": "In our test of r²SCAN near 300 K on 44 crystals that are bonded in three dimensions, it lay typically 13% above single crystals' measured values and 50% above polycrystals', and one in ten was off by a factor of 2. None of those was a metal or a magnet, or held hydrogen."}, "notes": ["The conductivity is a mean over directions, for the perfect lattice as it is at 0 K, whether or not that survives to this temperature.", "The force constants were fitted to the forces in 50 randomly displaced supercells, with Born charges found by perturbation theory with PBEsol+U, on the crystal as relaxed in that, with a U of 3.9 eV on Mn.", "The forces are those of the antiferromagnetic state that was calculated, at 0 K. Heat that the spins carry is left out, and so is their scattering of phonons. That scattering would lower the lattice's part, above all where the spins are disordered. In our test at 300 K, MnF₂, MnO and MnTe, and NiO and Fe₂O₃ with a U, came out at 0.7 to 1.4 times their measured conductivities, but Cr₂O₃ at 3.4 times.", "The strongest bonds set the cubic forces' share, which says little of a loosely held atom.", "The carriers' medians are weighted by the heat that each mode carries, and that of the free path needn't be the product of the other two. These medians follow whichever modes still carry the heat, so more scattering can raise them.", "Branches are counted from the lowest at each wavevector.", "The phonons' mesh has 630 wavevectors, and a listed mode's share of the heat is that of all its equivalent wavevectors together. The modes nearest Γ also stand for the longer waves that the mesh misses, so their shares, and those of the lowest frequencies, depend on the mesh.", "Tunnelling between branches is in the conductivity, and is left out of the shares of the heat and of the medians.", "The crystal is taken as perfectly ordered, and any mixing of its elements on one kind of site, as in a solid solution, would usually lower the conductivity, and greatly if their masses differ widely.", "An element's sites are numbered in the order in which the structure lists them.", "The heat capacity and the diffusivity too are the vibrations' alone.", "Wavevectors q are in the reciprocal axes of the conventional cell.", "The remaining notes are on the crystal's structure and ground state.", "In our tests on oxides of divalent Mn or Ni, the gap in r²SCAN with a U was mostly too narrow, by up to 1.8 eV.", "r²SCAN+U can choose the wrong magnetic order, or give one to a crystal that really has none."], "structure": {"cell": {"a": 5.682, "b": 5.88, "c": 8.263}, "sites": [["Mn", "4c", 0.25, 0.25, 0.25], ["Al", "4a", 0, 0, 0], ["Al", "4e", 0, 0.25, 0.6381], ["O", "8h", 0, 0.0119, 0.7714], ["O", "8i", 0.236, 0.25, 0.9915]], "relaxed_in": "r²SCAN+U (U = 1.7 eV on Mn)", "starting_structure": "a guess, made by putting other elements into another crystal's structure, and relaxing or resizing it with learned potentials"}, "values": {"conductivity_W_per_m_K": 15, "conductivity_by_axis_W_per_m_K": {"a": 15, "b": 15, "c": 15}, "isotopically_pure_conductivity_W_per_m_K": 15, "conductivity_in_100_nm_grains_W_per_m_K": 8.6, "conductivity_by_axis_within_one_100_nm_grain_W_per_m_K": {"a": 8.8, "b": 8.7, "c": 8.3}, "frequency_below_which_heat_is_carried_in_100_nm_grains_cm-1": {"50%": 127, "90%": 378}, "percent_of_heat_by_the_lowest_three_branches_in_100_nm_grains": 61, "lattice_thermal_diffusivity_mm2_per_s": 5.1, "isochoric_heat_capacity_MJ_per_m3_K": 2.97, "heat_carriers": {"median_free_path_nm": 76, "median_speed_km_per_s": 4.6, "median_lifetime_ps": 14, "percent_of_heat_capacity_that_carries_half_the_heat": 0.56}, "frequency_below_which_heat_is_carried_cm-1": {"50%": 94, "90%": 284}, "percent_of_heat_by_frequency_cm-1": {"0 to 50": 14, "50 to 100": 40, "100 to 150": 21, "150 to 200": 8, "200 to 250": 5, "250 to 300": 3, "300 to 350": 2, "350 to 400": 2, "over 400": 5}, "percent_of_heat_by_branch": {"1": 23, "2": 33, "3": 21, "4": 4, "5": 2, "6": 1, "7 to 42": 16}, "modes_that_carry_the_most_heat": [{"branch": 1, "at": "q = (1/9, 1/7, 0)", "equivalent_wavevectors": 4, "frequency_cm-1": 55, "speed_km_per_s": 5.1, "lifetime_ps": 68, "percent_of_heat": 3.6}, {"branch": 2, "at": "q = (0, 0, 1/5)", "equivalent_wavevectors": 2, "frequency_cm-1": 45, "speed_km_per_s": 5.4, "lifetime_ps": 84, "percent_of_heat": 3.3}, {"branch": 3, "at": "q = (0, 0, 1/5)", "equivalent_wavevectors": 2, "frequency_cm-1": 73, "speed_km_per_s": 9.0, "lifetime_ps": 31, "percent_of_heat": 3.2}, {"branch": 3, "at": "q = (1/9, 0, 0)", "equivalent_wavevectors": 2, "frequency_cm-1": 58, "speed_km_per_s": 8.5, "lifetime_ps": 46, "percent_of_heat": 3.2}, {"branch": 2, "at": "q = (0, 1/7, 0)", "equivalent_wavevectors": 2, "frequency_cm-1": 45, "speed_km_per_s": 5.5, "lifetime_ps": 77, "percent_of_heat": 3.1}, {"branch": 3, "at": "q = (0, 1/7, 1/5)", "equivalent_wavevectors": 4, "frequency_cm-1": 108, "speed_km_per_s": 9.0, "lifetime_ps": 17, "percent_of_heat": 2.9}, {"branch": 2, "at": "q = (1/9, 1/7, 1/5)", "equivalent_wavevectors": 8, "frequency_cm-1": 69, "speed_km_per_s": 4.9, "lifetime_ps": 29, "percent_of_heat": 2.6}, {"branch": 3, "at": "q = (0, 1/7, 0)", "equivalent_wavevectors": 2, "frequency_cm-1": 75, "speed_km_per_s": 9.0, "lifetime_ps": 21, "percent_of_heat": 2.2}], "heat_capacity_weighted_anharmonic_linewidth_percent_of_frequency": 1.4, "cubic_forces_at_classical_thermal_displacements_percent_of_harmonic": 14, "four_phonon_percent_of_heat_carrying_phonons_scattering": 4, "tunnelling_percent_of_conductivity": 4}, "ground_state": {"method": "r²SCAN+U", "program": "dft", "energy_above_hull_meV_per_atom": 125, "magnetic_order": "antiferromagnetic"}, "notes_on_the_results": {"notes": ["The conductivity would be 4% higher without four-phonon scattering, and unchanged in the relaxation-time approximation.", "Our own correction for the longest sound waves, which phono3py's mesh samples poorly, gives 16% of the conductivity.", "The grains' walls are taken to scatter every phonon. The conductivity in grains includes 0.59 W/(m K) of tunnelling, which was calculated again with the walls' scattering added to the modes' widths. The values by axis within one grain include tunnelling.", "Tunnelling isn't calculated again for the mean values without four-phonon scattering and with one isotope of each element, but is held at 0.59 W/(m K).", "By the fitted force constants, the lowest optical mode at Γ is 133 cm⁻¹, with 80% of its kinetic energy on Mn and 13% on Al (12% on Al1); and the lowest mode of the waves that double the cell, at q = (0, 1/2, 1/2), is 108 cm⁻¹, with 86% of its kinetic energy on Mn and 13% on O (11% on O1). A mode can be low because its atoms are heavy, so these shares needn't show which atom is held most loosely.", "A separate calculation of its harmonic spectrum, by frozen waves, found no imaginary mode at its own wavevectors.", "The remaining notes are on the crystal's structure and ground state.", "The crystal lies 125 meV per atom above another structure of this formula, one from the Materials Project in space group Fd-3m."]}, "run_times": {"this_property": ["Drawing of randomly displaced supercells: 4 s on 4 vCPUs (Intel Xeon).", "r²SCAN+U single point, 54 runs (spin-polarised): from 10 s (84 atoms, 6 k-points) to 1.8 min (140 atoms, 2×2×2 k-mesh) on 16 vCPUs, summing to 41 min.", "PBEsol+U single point (28 atoms, 36 k-points, spin-polarised): 27 s on 4 vCPUs (Intel Xeon).", "PBEsol+U single point (28 atoms, 150 k-points, spin-polarised): 19 s on 16 vCPUs (Intel Xeon).", "PBEsol+U relaxation (28 atoms, 36 k-points, spin-polarised, 6 steps): 14 s on 16 vCPUs (Intel Xeon).", "PBEsol+U single point with band energies, 2 runs (28 atoms, 150 k-points, spin-polarised): 11 s (bands at 4 k-points) and 31 s (bands at 72 k-points) on 16 vCPUs (Intel Xeon).", "PBEsol+U DFPT permittivity and Born charges with their ground state (28 atoms, 72 k-points, further k-points of its own for the field's response, spin-polarised): 54 s on 16 vCPUs (Intel Xeon).", "phono3py and FourPhonon, phonon Boltzmann transport with three-phonon scattering and randomly sampled four-phonon processes, after a fit of force constants to given forces (14 atoms, 630 three-phonon q-points): 3.8 min on 16 vCPUs (Intel Xeon).", "Together these used 13 vCPU-hours."]}}